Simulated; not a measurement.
{"formula": "GeSbS", "space_group": "C2/m", "property": "plasma frequency and Fermi velocity", "method": {"name": "r²SCAN+rVV10", "program": "The DFT code and BoltzTraP2 26.3.1", "known_error": "In our tests on 28 metals, its plasma frequencies missed the measured ones by 13% in the median and were mostly too high, most of all in the magnets Fe and FeSn, at 1.7 and 2.6 times the measured."}, "notes": ["BoltzTraP2 interpolated the bands from 1016 irreducible k-points. The sums over the Fermi surface are at 300 K, without spin–orbit coupling. The plasma frequency is Drude's, unscreened. All electrons are taken to have one mean free path λ, which isn't calculated. Correlations that make electrons heavier are left out."], "structure": {"cell": {"a": 14.663, "b": 3.292, "c": 7.068, "beta": 114.19}, "sites": [["Ge", "4i", 0.0715, 0, 0.3631], ["Sb", "4i", 0.1288, 0, 0.7751], ["S", "4i", 0.3646, 0, 0.7583]], "relaxed_in": "r²SCAN+rVV10", "starting_structure": "a calculated one from the Alexandria database"}, "values": {"plasma_frequency_eV": 3.7, "rms_fermi_velocity_1e5_m_per_s": 8.91, "resistivity_times_mean_free_path_1e-16_ohm_m2": 36.1, "lowest_plasma_frequency_eV": 1.05, "highest_plasma_frequency_eV": 6.02, "resistivity_times_mean_free_path_along_best_axis_1e-16_ohm_m2": 15.4, "resistivity_times_mean_free_path_along_worst_axis_1e-16_ohm_m2": 206}, "ground_state": {"method": "r²SCAN+rVV10", "program": "dft", "energy_above_hull_meV_per_atom": 68, "magnetic_order": "none"}, "notes_on_the_results": {"notes": ["The plasma frequency is 6.02 eV along b, 1.92 at 27° from [101] and 1.05 at 14° from [10−1], with a root mean square of 3.70. On their own k-mesh, these sums have 0.17 states per eV and atom at the Fermi level.", "The resistivity times λ is 15.4 × 10⁻¹⁶ Ω m² along b, 73.9 at 25° from [101] and 206 at 16° from [10−1], with a harmonic mean of 36.1."]}, "run_times": {"this_property": ["r²SCAN+rVV10 single point with band energies, 5 runs (6 atoms, 288 k-points): from 9 s (bands at 320 k-points) to 15 s (bands at 1,016 k-points) on 16 vCPUs, summing to 59 s.", "BoltzTraP2, band interpolation and Boltzmann transport, 3 runs (6 atoms, 4 bands): from 6 s (144 irreducible k-points) to 7 s (1,016 irreducible k-points) on 4 vCPUs (AMD EPYC), summing to 19 s.", "Together these used 17 vCPU-minutes."]}}